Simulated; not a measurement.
{"series": "A metal's adatom takes a ligand from the terrace and desorbs (the metal and its face: Ru on Ru(0001); the element that it takes: F; the atoms of that element that it already has: 1; its other ligands, which are O atoms: 2)", "what_changes": "the atoms of that element on the cell's terrace", "about": "These values are gathered from the members' own records, and the series may have further members that aren't given here. A pair of members is compared in the methods that have both. The methods disagree on it if two put it in opposite orders, each by more than any stated margin, and it's otherwise too close to tell if one is within that margin. Signs are counted likewise. A percentage is null where the mean size is within the margin. Agreement between methods doesn't show that they're right.", "quantities": [{"quantity": "the barrier to the ligand's uptake, from the lowest earlier minimum, in eV", "methods_and_checks": ["Plane-wave PAW DFT on slabs in the DFT code, with no zero-point terms. A learned potential proposed the structures, r²SCAN+rVV10 converged them, and any other method is a single point on those. This sort of step hasn't been checked against measurements. In a related check of 14 measured bonds of H, O, Cl and I atoms to metals, r²SCAN+rVV10 overbound by a mean 12% (28% in the four with a halogen), where RPBE erred by 5%. RPBE has no dispersion term, so can put a state that dispersion binds, as it does a large adsorbed molecule, far too high. The methods' agreement is therefore also counted without it. Each member's path starts from just one arrangement. So a difference of several tenths of an eV, or as much as a barrier itself, may only reflect the side from which the ligand comes, or a missed path."], "members": [{"member": "1", "note": "Its own record lists a doubt. Its saddle is very loose, or another motion's. It counts from a form of the surface 0.28 eV below the prepared one. The barrier's saddle is that of a move before the uptake, with the new bond's atoms still 5.7 Å apart. The new bond forms over another saddle than the barrier's, which r²SCAN+rVV10 puts at +0.70 eV from the surface before the step.", "r²SCAN+rVV10": 0.79, "rev-vdW-DF2": 0.78, "RPBE": 0.73}, {"member": "4", "note": "Its own record lists a doubt. The barrier counts from before a move of 3.5 Å to the path's start, whose own saddle wasn't located. Its path ends 0.18 eV above the lowest adsorbed product found. ", "r²SCAN+rVV10": 0.78, "rev-vdW-DF2": 0.77, "RPBE": 0.56}], "agreement": {"margin": 0.03, "all methods but RPBE": {"on_each_member's_sign": {"agree": 2, "disagree": 0}, "on_each_pair's_order": {"agree": 0, "disagree": 0, "too_close_to_tell": 1}}, "all methods": {"on_each_member's_sign": {"agree": 2, "disagree": 0}, "on_each_pair's_order": {"agree": 0, "disagree": 0, "too_close_to_tell": 1}}, "rev-vdW-DF2 against r²SCAN+rVV10": {"on_each_member's_sign": {"agree": 2, "disagree": 0}, "on_each_pair's_order": {"agree": 0, "disagree": 0, "too_close_to_tell": 1}, "mean_difference": -0.01, "mean_absolute_difference_as_percent_of_the_mean_size": 1.3, "mean_absolute_difference_in_changes_between_members_as_percent_of_their_mean_size": null}, "RPBE against r²SCAN+rVV10": {"on_each_member's_sign": {"agree": 2, "disagree": 0}, "on_each_pair's_order": {"agree": 0, "disagree": 0, "too_close_to_tell": 1}, "mean_difference": -0.14, "mean_absolute_difference_as_percent_of_the_mean_size": 17.8, "mean_absolute_difference_in_changes_between_members_as_percent_of_their_mean_size": null}}}, {"quantity": "the reaction energy of the ligand's uptake, to the lowest adsorbed product found, in eV", "methods_and_checks": ["Plane-wave PAW DFT on slabs in the DFT code, with no zero-point terms. A learned potential proposed the structures, r²SCAN+rVV10 converged them, and any other method is a single point on those. This sort of step hasn't been checked against measurements. In a related check of 14 measured bonds of H, O, Cl and I atoms to metals, r²SCAN+rVV10 overbound by a mean 12% (28% in the four with a halogen), where RPBE erred by 5%. RPBE has no dispersion term, so can put a state that dispersion binds, as it does a large adsorbed molecule, far too high. The methods' agreement is therefore also counted without it."], "members": [{"member": "1", "note": "Its own record lists a doubt. It counts from a form of the surface 0.28 eV below the prepared one. r²SCAN+rVV10 chose that product, and in rev-vdW-DF2 and RPBE the path's end is lower.", "r²SCAN+rVV10": 0.5}, {"member": "4", "note": "Its own record lists a doubt. r²SCAN+rVV10 chose that product, and in RPBE the path's end is lower.", "r²SCAN+rVV10": 0.29, "rev-vdW-DF2": 0.45}]}, {"quantity": "the desorption energy of the lowest adsorbed product found, in eV", "methods_and_checks": ["Plane-wave PAW DFT on slabs in the DFT code, with no zero-point terms. A learned potential proposed the structures, r²SCAN+rVV10 converged them, and any other method is a single point on those. This sort of step hasn't been checked against measurements. In a related check of 14 measured bonds of H, O, Cl and I atoms to metals, r²SCAN+rVV10 overbound by a mean 12% (28% in the four with a halogen), where RPBE erred by 5%. RPBE has no dispersion term, so can put a state that dispersion binds, as it does a large adsorbed molecule, far too high. The methods' agreement is therefore also counted without it."], "members": [{"member": "1", "note": "Its own record lists a doubt. r²SCAN+rVV10 chose that product, and in rev-vdW-DF2 and RPBE the path's end is lower.", "r²SCAN+rVV10": 5.29, "rev-vdW-DF2": 4.57, "RPBE": 2.85}, {"member": "4", "note": "Its own record lists a doubt. r²SCAN+rVV10 chose that product, and in RPBE the path's end is lower.", "r²SCAN+rVV10": 5.24, "rev-vdW-DF2": 4.53, "RPBE": 2.75}], "agreement": {"margin": 0.03, "all methods but RPBE": {"on_each_member's_sign": {"agree": 2, "disagree": 0}, "on_each_pair's_order": {"agree": 1, "disagree": 0}}, "all methods": {"on_each_member's_sign": {"agree": 2, "disagree": 0}, "on_each_pair's_order": {"agree": 1, "disagree": 0}}, "rev-vdW-DF2 against r²SCAN+rVV10": {"on_each_member's_sign": {"agree": 2, "disagree": 0}, "on_each_pair's_order": {"agree": 1, "disagree": 0}, "mean_difference": -0.715, "mean_absolute_difference_as_percent_of_the_mean_size": 13.6, "mean_absolute_difference_in_changes_between_members_as_percent_of_their_mean_size": 20.0}, "RPBE against r²SCAN+rVV10": {"on_each_member's_sign": {"agree": 2, "disagree": 0}, "on_each_pair's_order": {"agree": 1, "disagree": 0}, "mean_difference": -2.46, "mean_absolute_difference_as_percent_of_the_mean_size": 46.8, "mean_absolute_difference_in_changes_between_members_as_percent_of_their_mean_size": 100.0}}}, {"quantity": "the reaction energy, to the product in the gas, in eV", "methods_and_checks": ["Plane-wave PAW DFT on slabs in the DFT code, with no zero-point terms. A learned potential proposed the structures, r²SCAN+rVV10 converged them, and any other method is a single point on those. This sort of step hasn't been checked against measurements. In a related check of 14 measured bonds of H, O, Cl and I atoms to metals, r²SCAN+rVV10 overbound by a mean 12% (28% in the four with a halogen), where RPBE erred by 5%. RPBE has no dispersion term, so can put a state that dispersion binds, as it does a large adsorbed molecule, far too high. The methods' agreement is therefore also counted without it."], "members": [{"member": "1", "note": "Its own record lists a doubt. It counts from a form of the surface 0.28 eV below the prepared one.", "r²SCAN+rVV10": 5.79, "rev-vdW-DF2": 5.18, "RPBE": 3.54}, {"member": "4", "note": "Its own record lists a doubt.", "r²SCAN+rVV10": 5.53, "rev-vdW-DF2": 4.98, "RPBE": 3.32}], "agreement": {"margin": 0.03, "all methods but RPBE": {"on_each_member's_sign": {"agree": 2, "disagree": 0}, "on_each_pair's_order": {"agree": 1, "disagree": 0}}, "all methods": {"on_each_member's_sign": {"agree": 2, "disagree": 0}, "on_each_pair's_order": {"agree": 1, "disagree": 0}}, "rev-vdW-DF2 against r²SCAN+rVV10": {"on_each_member's_sign": {"agree": 2, "disagree": 0}, "on_each_pair's_order": {"agree": 1, "disagree": 0}, "mean_difference": -0.58, "mean_absolute_difference_as_percent_of_the_mean_size": 10.2, "mean_absolute_difference_in_changes_between_members_as_percent_of_their_mean_size": 23.1}, "RPBE against r²SCAN+rVV10": {"on_each_member's_sign": {"agree": 2, "disagree": 0}, "on_each_pair's_order": {"agree": 1, "disagree": 0}, "mean_difference": -2.23, "mean_absolute_difference_as_percent_of_the_mean_size": 39.4, "mean_absolute_difference_in_changes_between_members_as_percent_of_their_mean_size": 15.4}}}]}